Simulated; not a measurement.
{"formula": "CsReO4", "space_group": "Pnma", "property": "surface energy and band edges", "of": {"face": "(0 1 1)", "termination": "Cs, with O at 0.44 Å beneath it as cut"}, "method": {"name": "r²SCAN on a slab, with HSE06 for the band edges that are marked so", "program": "dft", "known_error": "In our tests on ten faces, ionisation energies were on average 0.4 eV off in HSE06 and 0.8 in r²SCAN, and up to 1.1 and 1.7 too low (MgO), and seven faces' affinities 0.3 and 0.4 eV off on average, and up to 0.9 and 1.2; the surface energy is untested."}, "notes": ["The band edges are the crystal's own, and leave out the face's states in the gap.", "The cut breaks 18.0 Cs–O (3.14 to 3.57 Å) bonds per nm², for the two new faces together.", "The slab is bare and stoichiometric. A learned potential (PET-OMat) chose its cut and starting positions, from which r²SCAN relaxed it, with its middle held. A reconstruction may have been missed.", "The values leave out spin–orbit coupling.", "The remaining notes are on the crystal's structure and ground state.", "The gap in r²SCAN is typically 20 to 30% too narrow, by our tests."], "values": {"surface_energy_J_per_m2": 0.17, "ionisation_energy_eV": 6.94, "electron_affinity_eV": 2.0, "ionisation_energy_hse06_eV": 7.71, "electron_affinity_hse06_eV": 1.69, "gap_at_face_eV": 4.81, "filled_surface_states_above_valence_top_eV": 0.13, "tensile_surface_stress_averaged_over_directions_N_per_m": 0.0, "outer_atoms_move_out_from_slab_middle_A": {"Cs": -0.26}}, "structure": {"cell": {"a": 5.719, "b": 6.04, "c": 14.295}, "sites": [["Cs", "4c", 0.0267, 0.25, 0.1286], ["Re", "4c", 0.4543, 0.25, 0.882], ["O", "4c", 0.1266, 0.25, 0.5187], ["O", "4c", 0.1615, 0.25, 0.9136], ["O", "8d", 0.0134, 0.0163, 0.6836]], "relaxed_in": "r²SCAN", "starting_structure": "a calculated one from the Materials Project", "slab": {"atoms": 72, "thickness_A": 16.7, "surface_cell": {"a": 5.72, "b": 15.52, "gamma": 90.0}}}, "ground_state": {"method": "r²SCAN", "program": "dft", "energy_above_hull_meV_per_atom": 0, "magnetic_order": "none"}, "notes_on_the_results": {"notes": ["Another cut of this face gives 0.2 J/m²."]}, "run_times": {"this_property": ["The learned potential PET-OMat, first guess at the structure, which DFT may not use (24 atoms): 12 s on 4 vCPUs (AMD EPYC).", "The learned potential PET-OMat, screening and relaxations of candidate slabs, 3 runs (at most 128 atoms): from 3.0 min (1 face) to 8.9 min (12 faces) on 16 vCPUs (Intel Xeon), summing to 16 min.", "r²SCAN relaxation in a fixed cell, 12 runs (cell with vacuum): from 12 s (48 atoms, 9 k-points, 5 steps) to 1.8 min (72 atoms, 6 k-points, 5 steps) on 16 vCPUs, summing to 8.5 min.", "r²SCAN single point, 11 runs: from 8 s (24 atoms, 6 k-points, cell with vacuum) to 70 s (48 atoms, 3 k-points, cell with vacuum) on 4 vCPUs, summing to 7.0 min.", "r²SCAN single point, 10 runs (cell with vacuum): from 14 s (48 atoms, 16 k-points) to 2.2 min (72 atoms, 8 k-points) on 16 vCPUs, summing to 8.2 min.", "r²SCAN single point with band energies, 6 runs (cell with vacuum): from 22 s (48 atoms, 16 k-points, bands at 22 k-points) to 76 s (72 atoms, 8 k-points, bands at 18 k-points) on 16 vCPUs, summing to 5.5 min.", "r²SCAN single point with band energies, 2 runs (24 atoms, bands at 1 k-point): 20 s (12 k-points) and 22 s (18 k-points) on 4 vCPUs (Intel Xeon).", "HSE06 single point with band energies (24 atoms, 12 k-points, bands at 3 k-points): 43 s on 16 vCPUs (Intel Xeon).", "HSE06 single point, 6 runs (cell with vacuum): from 26 s (24 atoms, 6 k-points) to 55 s (48 atoms, 3 k-points) on 16 vCPUs, summing to 4.5 min.", "Together these used 12 vCPU-hours.", "These runs were for 6 cuts of its faces together."]}}